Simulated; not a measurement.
{"formula": "Y2MgIrO6", "space_group": "R3", "property": "band gap", "method": {"name": "HSE06, without phonons or spin–orbit coupling", "program": "The DFT code (and the DFT code for the ground state's spin–orbit coupling)", "known_error": "In our one test on a magnet of a 4d or 5d metal HSE06's gap was about 2 eV wider than the measured one, and in 44 magnetic insulators of 3d metals it missed by 0.7 eV on average."}, "notes": ["Whether the gap is direct is judged in the zone of the magnetic cell, which is twice as large as the crystal's primitive cell and folds its bands.", "HSE06 with spin–orbit coupling isn't set up here for magnets.", "Spin–orbit coupling, which is left out, may change this gap.", "An atomic sphere holds only a third to three quarters of a 4d or 5d ion's spin.", "The remaining notes are on the crystal's structure and ground state.", "The ground state's two gaps alone don't show whether spin–orbit coupling has inverted the bands.", "The magnetic orders were compared without spin–orbit coupling, which is strong on Ir, and can change which is lowest.", "r²SCAN can choose the wrong magnetic order, or give one to a crystal that really has none."], "caution": "Some of these results are doubtful; see the notes after them.", "structure": {"cell": {"a": 5.491, "c": 13.673}, "sites": [["Y", "3a", 0, 0, 0], ["Y", "3a", 0, 0, 0.4973], ["Mg", "3a", 0, 0, 0.2246], ["Ir", "3a", 0, 0, 0.718], ["O", "9b", 0.0675, 0.345, 0.7938], ["O", "9b", 0.0702, 0.7181, 0.2953]], "relaxed_in": "r²SCAN", "starting_structure": "a calculated one from the Alexandria database"}, "values": {"band_gap_eV": 1.54, "gap_type": "direct", "least_direct_gap_eV": 1.54, "band_gap_with_spin_orbit_eV": null, "sizes_of_the_largest_moments_within_atomic_spheres_μB": {"Ir": 0.51}}, "ground_state": {"method": "r²SCAN", "program": "The DFT code, and the DFT code for spin–orbit coupling, in r²SCAN's locally collinear form", "energy_above_hull_meV_per_atom": 95, "band_gap_eV": 0.25, "band_gap_with_spin_orbit_eV": 0.43, "magnetic_order": "antiferromagnetic"}, "notes_on_the_results": {"notes": ["HSE06 can hold up moments and open a false gap in a compound of a 4d or 5d metal that is really a metal, as many ruthenates and molybdates are.", "The remaining notes are on the crystal's structure and ground state.", "Another structure of this formula, one built by analogy with a form of Pr₂MgIrO₆, in space group P2_1/c, lies 63 meV per atom below the crystal.", "In its magnetic order, a distortion strains the crystal by up to 1.3% and shifts atoms by up to 0.04 Å, which is averaged out in the structure that is given.", "Spin–orbit coupling takes the ground state's largest spin moment from 0.47 to 0.11 μB.", "The two runs' gaps are 0.43 eV with the coupling and 0.27 eV without it. The gap with the coupling is given as it stands, so its difference from the ground state's own gap includes the change of PAW data. The spins' common axis was held where it started, and another may be lower in energy.", "With spin–orbit coupling, Ir's spin density can point many ways within each atom, and r²SCAN has no unique form for that. The run with it takes the locally collinear form, which follows the spin's direction at each point. The gap and Ir's spin can depend strongly on that choice, and on the code. The projected form, which is the DFT code's default and takes only the spin along one axis, tends to give narrower gaps, and the multicollinear form wider ones. None is known to be the most accurate."]}, "run_times": {"this_property": ["HSE06 single point (20 atoms, 32 k-points, spin-polarised): 74 s on 16 vCPUs (Intel Xeon).", "HSE06 single point with band energies (20 atoms, 32 k-points, bands at 7 k-points, spin-polarised): 2.1 min on 16 vCPUs (Intel Xeon).", "Together these used 53 vCPU-minutes."]}}